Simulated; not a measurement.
{"reaction": "Ge(NiPr2)4 → Ge(NHiPr)(NiPr2)3 + propene", "what": "Loss of an alkene from NiPr2 in tetrakis(diisopropylamino)germane, in the gas", "ligands": {"NiPr2": "diisopropylamido", "NHiPr": "isopropylamido"}, "about": "Each species is calculated as one uncharged molecule in vacuum, in its lowest form found, whatever its form in a real solid, liquid or vapour. Molecules are chosen to fill series, and some have never been made.", "series": ["Loss of an alkene from NiPr2 in M(NiPr2)4, in the gas", "Loss of an alkene from X in GeX4, in the gas", "Loss of an alkene from NiPr2 in Ge(NiPr2)Z3, in the gas"], "method": {"program": "The DFT code, in Gaussian basis sets, with all electrons and scalar relativity (X2C).", "structures": "Shapes, conformers and spins were searched with the learned potential OrbMol-v2. The lowest few of each spin were then relaxed in PBE0-D3(BJ), which also gave the harmonic vibrations. That used x2c-TZVPPall on C and H, and the energies' basis on other atoms.", "energies": "Single points on those structures, each with a search for lower electronic states, in x2c-TZVPPall (quadruple zeta from K on) with added diffuse functions, and with no counterpoise correction. Open shells are unrestricted, and so is a singlet where that lowers it. Each species has the spin that is lowest in ωB97M-V, which is the main method. ωB97M(2) is a double hybrid.", "thermal_terms": "An ideal gas at 1 bar, of rigid rotors with PBE0-D3(BJ)'s unscaled harmonic vibrations. The entropy of modes under about 100 cm⁻¹ is damped by Grimme's formula. Only one conformer counts, so entropies and free energies of floppy molecules are rough. All the methods share these terms, and the spin–orbit shift.", "charges_and_bond_orders": "Intrinsic charges and spin populations come from the DFT code's own form of intrinsic atomic orbitals, and bond orders are Wiberg–Mayer indices in similar orbitals.", "spin_orbit_coupling": "Only degenerate radicals' first-order lowering is counted, from their PBE0 orbitals, or for a free atom from the DFT code's built-in PBE atom."}, "check_against_measurements": "This kind of step is unchecked, as the check had no such case. On 16 measured enthalpies of reductive elimination (of H2, CH4, SiH4 or a halogen, mostly from groups 13 and 14), ωB97M-V is off by a mean of 11 kJ/mol (3.7%), and passes the marks that were set beforehand.", "check_of_the_search": "Of 139 random reactions that were searched again, with 2.5 times the effort and other random starts, 0 of 263 species and 2 of 32 saddles came out over 4 kJ/mol lower. The largest fall in a barrier was 41 kJ/mol (13%). The reaction enthalpies moved by a mean of 0.1 kJ/mol (0.04%). That leaves out 1 whose repeat hadn't ended.", "products_less_reactants": {"enthalpy_at_298_K_kJ_per_mol": {"ωB97M-V": 17.1, "PBE0-D3(BJ)": 20.5, "r²SCAN-D4": 10.3, "ωB97M(2)": 17.4}, "agreement": "The 4 values agree on its sign. They span 10 kJ/mol, or 60% of ωB97M-V's.", "its_parts_kJ_per_mol": {"ωB97M-V electronic energy": 31.7, "spin–orbit shift": 0.0, "PBE0-D3(BJ) zero-point energy": -20.4, "heating to 298 K": 5.8}, "PBE0-D3(BJ)_entropy_at_298_K_J_per_mol_K": 229, "ωB97M-V_Gibbs_energy_at_1_bar_kJ_per_mol": {"298 K": -51, "500 K": -96, "700 K": -140}, "D3(BJ)_dispersion's_part_of_PBE0's_value_kJ_per_mol": 39.5}, "barrier": {"path": "One step, in the reactant's spin, in which a hydrogen moves from the alkyl group's second carbon to the ligand's donor atom, whose bond to that group breaks. No other mechanism was searched, and one may be faster.", "search": "It's the lowest found in 48 tries with the learned potential OrbMol-v2, refined in PBE0-D3(BJ). Only the potential's own saddle, which lies close by, was followed downhill to both sides.", "check_against_measurements": "This kind of step is unchecked, as the check had no such case. A check on 9 measured activation energies (of β-hydride elimination from alkyls of B, Al and Ga, and of the decay of SiH4, Si2H6 and GeH4) missed its marks, as only 5 gave a saddle in PBE0. With ωB97M-V added for such saddles, 9 of the same cases give one, and ωB97M-V is off by a mean of 10 kJ/mol (6.3%), and most on Si2H6, whose saddle lies under its products. Its changes between like molecules are 83% off, and too few are clear for a verdict.", "from_the_separate_reactants_to_the_saddle_without_tunnelling": {"enthalpy_at_298_K_kJ_per_mol": {"ωB97M-V": 262.6, "PBE0-D3(BJ)": 257.0, "r²SCAN-D4": 250.5, "ωB97M(2)": 263.1}, "agreement": "The 4 values agree on its sign. They span 13 kJ/mol, or 5% of ωB97M-V's.", "its_parts_kJ_per_mol": {"ωB97M-V electronic energy": 277.6, "spin–orbit shift": 0.0, "PBE0-D3(BJ) zero-point energy": -13.7, "heating to 298 K": -1.4}, "PBE0-D3(BJ)_entropy_at_298_K_J_per_mol_K": -12, "ωB97M-V_Gibbs_energy_at_1_bar_kJ_per_mol": {"298 K": 266, "500 K": 268, "700 K": 270}, "D3(BJ)_dispersion's_part_of_PBE0's_value_kJ_per_mol": -3.0}, "saddle_in_PBE0-D3(BJ)": {"imaginary_wavenumber_cm⁻¹": 882, "breaking": [{"bond": "C–H", "length_Å": 1.703, "order": 0.28}, {"bond": "N–C", "length_Å": 1.591, "order": 0.83}], "forming": [{"bond": "N–H", "length_Å": 1.136, "order": 0.58}], "moving_hydrogen's_intrinsic_charge_e": 0.28, "centre's_intrinsic_charge_e": 1.26, "atoms_Å": "Ge 0.000 0.000 0.000; C -0.275 2.820 2.513; C -1.181 2.106 1.513; C -2.480 2.898 1.387; N -0.571 1.730 0.235; C -0.175 2.713 -0.768; C 0.854 3.744 -0.309; C -1.334 3.420 -1.472; H 0.675 2.306 2.630; H -0.078 3.856 2.236; H -0.765 2.830 3.489; H -1.462 1.160 1.989; H -3.148 2.477 0.636; H -2.295 3.944 1.137; H -3.000 2.880 2.346; H 0.325 2.120 -1.536; H 1.677 3.274 0.230; H 1.266 4.259 -1.180; H 0.414 4.505 0.336; H -2.117 2.715 -1.752; H -0.971 3.903 -2.382; H -1.782 4.195 -0.852; C 2.414 0.497 -2.867; C 1.550 -0.649 -2.333; C 1.507 -1.766 -3.373; N 0.257 -0.237 -1.803; C -0.896 0.028 -2.664; C -1.596 -1.226 -3.195; C -0.630 0.971 -3.835; H 2.423 1.346 -2.183; H 3.444 0.158 -2.998; H 2.060 0.855 -3.834; H 2.075 -1.065 -1.473; H 2.525 -2.111 -3.565; H 0.919 -2.619 -3.038; H 1.100 -1.422 -4.324; H -1.620 0.534 -2.016; H -1.053 -1.674 -4.027; H -2.593 -0.967 -3.557; H -1.702 -1.980 -2.418; H -0.012 0.493 -4.597; H -1.577 1.236 -4.308; H -0.140 1.892 -3.525; C -1.911 -3.483 1.414; C -1.375 -2.630 0.273; C -0.028 -3.169 -0.179; N -1.402 -1.182 0.646; C -2.857 -0.539 0.677; C -3.100 -0.518 2.158; C -3.859 -1.240 -0.215; H -2.898 -3.166 1.743; H -1.964 -4.524 1.088; H -1.247 -3.431 2.280; H -2.053 -2.731 -0.575; H 0.394 -2.581 -0.988; H -0.179 -4.187 -0.545; H 0.697 -3.218 0.631; H -2.699 0.462 0.278; H -3.463 0.442 2.527; H -1.533 -1.057 1.767; H -3.791 -1.302 2.481; H -4.111 -2.238 0.144; H -4.777 -0.651 -0.174; H -3.557 -1.308 -1.263; C 0.929 -0.389 3.464; C 1.313 -1.220 2.242; C 2.488 -2.134 2.567; N 1.475 -0.480 0.988; C 2.706 0.257 0.685; C 3.199 1.229 1.751; C 3.889 -0.620 0.252; H 1.699 0.330 3.741; H 0.767 -1.052 4.316; H -0.007 0.143 3.295; H 0.465 -1.885 2.080; H 2.768 -2.750 1.713; H 3.366 -1.574 2.890; H 2.208 -2.795 3.390; H 2.454 0.875 -0.183; H 2.432 1.942 2.040; H 4.051 1.790 1.359; H 3.541 0.706 2.645; H 3.572 -1.472 -0.348; H 4.587 -0.025 -0.343; H 4.441 -1.005 1.108"}}, "rates": {"method": "Transition-state theory for this one path, with no tunnelling or recrossing. It's capped where the step or its reverse would outrun the collisions of hard spheres 5 Å across. It's the forward rate alone, in the high-pressure limit, so a small molecule at a reactor's pressure can be far slower, and a surface far faster. The rates aren't checked against measurements, and an error of 10 kJ/mol changes one 8-fold at 300 °C. The methods share their entropies, whose error can be tenfold too, and isn't in the spread.", "200 °C": {"log10_of_the_rate_per_s": {"ωB97M-V": -16.6, "PBE0-D3(BJ)": -15.9, "r²SCAN-D4": -15.2, "ωB97M(2)": -16.6}, "spread_across_methods_in_powers_of_ten": 1.4, "in_ωB97M-V": {"set_by": "the saddle", "ΔH_kJ_per_mol": 262, "log10_of_the_prefactor_of_exp(−ΔH/RT)_per_s": 12.4}}, "300 °C": {"log10_of_the_rate_per_s": {"ωB97M-V": -11.4, "PBE0-D3(BJ)": -10.9, "r²SCAN-D4": -10.3, "ωB97M(2)": -11.4}, "spread_across_methods_in_powers_of_ten": 1.1, "in_ωB97M-V": {"set_by": "the saddle", "ΔH_kJ_per_mol": 262, "log10_of_the_prefactor_of_exp(−ΔH/RT)_per_s": 12.5}}, "400 °C": {"log10_of_the_rate_per_s": {"ωB97M-V": -7.8, "PBE0-D3(BJ)": -7.3, "r²SCAN-D4": -6.8, "ωB97M(2)": -7.8}, "spread_across_methods_in_powers_of_ten": 1.0, "in_ωB97M-V": {"set_by": "the saddle", "ΔH_kJ_per_mol": 262, "log10_of_the_prefactor_of_exp(−ΔH/RT)_per_s": 12.6}}}, "species": [{"species": "Ge(NiPr2)4", "name": "tetrakis(diisopropylamino)germane", "formula": "C24H56GeN4", "spin": "singlet", "starts_relaxed": {"by the learned potential": 64, "by DFT, until clearly higher": 2}, "in_PBE0-D3(BJ)": {"bonds_to_the_centre": [{"ligand": "NiPr2", "count": 3, "distances_Å": {"Ge–N": 1.858}, "bond_order": 0.82, "relaxed_force_constant_N_per_m": 298, "ligand's_intrinsic_charge_e": -0.33}, {"ligand": "NiPr2", "count": 1, "distances_Å": {"Ge–N": 1.848}, "bond_order": 0.83, "relaxed_force_constant_N_per_m": 313, "ligand's_intrinsic_charge_e": -0.31}], "angles_degrees": {"N–Ge–N": [105, 108, 109, 111, 112, 113]}, "centre's_charge_e": {"intrinsic": 1.26, "Bader": 2.19}, "dipole_moment_D": 0.31, "highest_filled_level_eV": -5.63, "orbital_gap_eV": 5.37, "zero_point_energy_kJ_per_mol": 2062.5, "entropy_at_298_K_J_per_mol_K": 915, "strongest_harmonic_infrared_bands_[cm⁻¹,km/mol]": [[983, 207], [1260, 369], [3050, 198], [3058, 173], [3124, 258]], "atoms_Å": "Ge 0.000 0.000 0.000; C -0.182 2.934 2.472; C -1.104 2.148 1.540; C -2.448 2.876 1.476; N -0.550 1.758 0.247; C -0.188 2.736 -0.769; C 0.891 3.745 -0.374; C -1.367 3.465 -1.414; H 0.799 2.472 2.542; H -0.057 3.967 2.153; H -0.615 2.953 3.476; H -1.297 1.202 2.051; H -3.130 2.425 0.755; H -2.322 3.926 1.208; H -2.924 2.850 2.459; H 0.258 2.132 -1.558; H 1.720 3.257 0.140; H 1.285 4.225 -1.274; H 0.508 4.537 0.270; H -2.170 2.770 -1.663; H -1.040 3.950 -2.338; H -1.778 4.244 -0.771; C 2.464 0.706 -2.848; C 1.650 -0.489 -2.341; C 1.667 -1.591 -3.398; N 0.340 -0.145 -1.811; C -0.824 0.062 -2.669; C -1.490 -1.224 -3.164; C -0.601 0.996 -3.856; H 2.442 1.533 -2.136; H 3.507 0.416 -2.996; H 2.087 1.079 -3.801; H 2.192 -0.898 -1.490; H 2.702 -1.870 -3.605; H 1.139 -2.484 -3.065; H 1.226 -1.265 -4.341; H -1.564 0.556 -2.027; H -0.910 -1.708 -3.949; H -2.476 -0.996 -3.580; H -1.622 -1.934 -2.350; H 0.039 0.538 -4.611; H -1.560 1.211 -4.333; H -0.154 1.943 -3.559; C -1.760 -3.395 1.488; C -1.344 -2.576 0.266; C -0.005 -3.086 -0.240; N -1.380 -1.130 0.496; C -2.702 -0.538 0.711; C -3.184 -0.569 2.165; C -3.795 -1.075 -0.206; H -2.799 -3.225 1.764; H -1.648 -4.460 1.272; H -1.139 -3.157 2.354; H -2.070 -2.813 -0.524; H 0.324 -2.538 -1.119; H -0.110 -4.137 -0.514; H 0.776 -3.016 0.516; H -2.588 0.511 0.441; H -3.949 0.195 2.322; H -2.363 -0.378 2.857; H -3.626 -1.528 2.436; H -4.059 -2.111 0.019; H -4.700 -0.478 -0.071; H -3.504 -1.015 -1.255; C 0.990 -0.312 3.503; C 1.282 -1.162 2.265; C 2.380 -2.170 2.585; N 1.482 -0.429 1.018; C 2.741 0.243 0.713; C 3.277 1.202 1.773; C 3.889 -0.692 0.301; H 1.845 0.285 3.819; H 0.715 -0.964 4.336; H 0.156 0.364 3.323; H 0.370 -1.736 2.103; H 2.618 -2.797 1.726; H 3.299 -1.682 2.913; H 2.051 -2.817 3.400; H 2.523 0.864 -0.161; H 2.538 1.943 2.066; H 4.146 1.731 1.374; H 3.607 0.669 2.666; H 3.534 -1.541 -0.282; H 4.615 -0.142 -0.302; H 4.419 -1.086 1.168"}}, {"species": "Ge(NHiPr)(NiPr2)3", "name": "tris(diisopropylamino)(isopropylamino)germane", "formula": "C21H50GeN4", "spin": "singlet", "starts_relaxed": {"by the learned potential": 72, "by DFT, until clearly higher": 2}, "in_PBE0-D3(BJ)": {"bonds_to_the_centre": [{"ligand": "NHiPr", "count": 1, "distances_Å": {"Ge–N": 1.823}, "bond_order": 0.83, "relaxed_force_constant_N_per_m": 330, "ligand's_intrinsic_charge_e": -0.33}, {"ligand": "NiPr2", "count": 3, "distances_Å": {"Ge–N": 1.835}, "bond_order": 0.82, "relaxed_force_constant_N_per_m": 337, "ligand's_intrinsic_charge_e": -0.33}], "angles_degrees": {"N–Ge–N": [107, 110, 111]}, "centre's_charge_e": {"intrinsic": 1.29, "Bader": 2.22}, "dipole_moment_D": 0.04, "highest_filled_level_eV": -5.75, "orbital_gap_eV": 5.49, "zero_point_energy_kJ_per_mol": 1832.8, "entropy_at_298_K_J_per_mol_K": 880, "strongest_harmonic_infrared_bands_[cm⁻¹,km/mol]": [[986, 146], [1208, 142], [3052, 167], [3119, 311], [3129, 162]], "atoms_Å": "Ge 0.000 0.000 0.000; C -3.968 0.652 -0.175; C -2.725 0.914 0.662; C -3.093 1.120 2.127; N -1.750 -0.139 0.491; H -3.717 0.566 -1.233; H -4.444 -0.284 0.134; H -4.704 1.450 -0.056; H -2.265 1.835 0.297; H -3.570 0.221 2.529; H -2.200 1.318 2.723; H -3.786 1.956 2.254; H -2.155 -1.060 0.480; C -1.955 -1.465 -2.846; C -0.960 -0.323 -2.630; C -0.529 0.259 -3.972; N 0.126 -0.648 -1.713; C 1.304 -1.406 -2.099; C 2.411 -0.568 -2.741; C 1.022 -2.655 -2.926; H -2.850 -1.093 -3.352; H -2.259 -1.887 -1.888; H -1.539 -2.265 -3.456; H -1.530 0.465 -2.128; H -1.410 0.580 -4.532; H 0.122 1.125 -3.847; H -0.004 -0.474 -4.586; H 1.709 -1.769 -1.152; H 3.318 -1.166 -2.863; H 2.656 0.288 -2.110; H 2.127 -0.193 -3.725; H 0.282 -3.290 -2.438; H 1.944 -3.231 -3.036; H 0.666 -2.421 -3.930; C 3.473 -1.615 0.905; C 2.433 -0.606 1.392; C 2.678 -0.295 2.867; N 1.056 -0.997 1.120; C 0.567 -2.184 1.812; C -0.348 -1.872 2.993; C -0.073 -3.187 0.861; H 4.479 -1.263 1.144; H 3.347 -2.587 1.387; H 3.418 -1.762 -0.173; H 2.594 0.316 0.826; H 1.956 0.429 3.242; H 3.681 0.111 3.014; H 2.601 -1.199 3.476; H 1.451 -2.683 2.223; H -1.258 -1.375 2.657; H -0.625 -2.789 3.521; H 0.150 -1.210 3.701; H -0.407 -4.075 1.403; H -0.943 -2.769 0.349; H 0.636 -3.497 0.092; C 1.932 3.339 -1.281; C 0.681 2.473 -1.192; C -0.540 3.270 -1.657; N 0.520 1.761 0.069; C 0.560 2.424 1.371; C 1.949 2.890 1.825; C -0.402 3.598 1.548; H 1.845 4.251 -0.687; H 2.090 3.644 -2.318; H 2.816 2.795 -0.948; H 0.816 1.677 -1.928; H -0.406 3.581 -2.696; H -1.446 2.664 -1.606; H -0.702 4.170 -1.063; H 0.249 1.650 2.083; H 1.939 3.068 2.903; H 2.718 2.151 1.615; H 2.238 3.825 1.346; H -0.078 4.464 0.969; H -0.418 3.900 2.598; H -1.421 3.351 1.254"}}, {"species": "propene", "name": "propene", "formula": "C3H6", "smiles": "C=CC", "spin": "singlet"}], "run_times": ["search over shapes, conformers and spins, with the learned potential OrbMol-v2, 3 runs (9 to 85 atoms): 18 to 3,230 s each on 4 vCPUs (AMD EPYC).", "PBE0-D3(BJ) relaxations and vibrations, in the DFT code, 2 runs (76 to 85 atoms): 106 to 130 s each on one H200.", "single points in four functionals, with PBE0's charges and bond orders, in the DFT code, 3 runs (76 to 85 atoms): 50 to 64 s each on one H200.", "PBE0-D3(BJ) relaxations and vibrations, in the DFT code (9 atoms): 12 s on 4 vCPUs (AMD EPYC).", "single points in four functionals, with PBE0's charges and bond orders, in the DFT code (9 atoms): 27 s on 4 vCPUs (AMD EPYC).", "search for the saddle point, with the learned potential OrbMol-v2 (85 atoms): 7,151 s on 4 vCPUs (AMD EPYC).", "PBE0-D3(BJ) saddle search and vibrations, in the DFT code (85 atoms): 65 s on one H200."]}